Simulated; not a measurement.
{"film": "amorphous In–Ga oxide (In:Ga = 1:1)", "defect": "one H in an oxygen vacancy", "series": "Single H atoms in oxygen vacancies in amorphous In–Ga oxide (In:Ga = 1:1), from site to site", "method": "Plane-wave PAW DFT in our DFT code, at the one k-point (¼, ¼, ¼) and at the film's own fixed lattice. r²SCAN found the structures, with the middle of a smooth cutoff at 330 eV in the searches and then at 540 eV. HSE06, DD-PBE0 and HISS are single points at those structures, at 510 eV. DD-PBE0 has 1/ε∞ = 0.275 of exact exchange, by the film's calculated ε∞, and HISS is a double range-separated hybrid. An even number of electrons was relaxed without spin, and then tested for a lower magnetic state in r²SCAN, but in the hybrids only at saddles with a narrow gap. \"HSE06, relaxed\" is no single point, but has each structure converged again in HSE06. At each charge DFT relaxed starting structures about the site, and for a full shell that stayed there a learned potential proposed more. The lowest form at the site was taken, which needn't be the lowest in the cell. Where hops were searched, it then settled, step by step, into any lower minimum that it reaches with its electrons kept, either over less than 0.2 eV or, if that minimum is no hop away, by a way no higher than its lowest hop. Values are for the settled form unless they say otherwise. Only forms with the H on metal were searched, and a hydroxyl beside trapped electrons may lie lower. Further electrons count as the defect's if a metal within 4.2 Å of the H has a good share of them, so their trap may be a new bond beside it. Some starts at −1 moved metals or an O by 1 to 3 Å to make room for one, and how fast such a form arises is unknown. The learned potential followed up only the first round of those starts, and only where that gave a new or lower form. A formation energy has the Fermi level at the conduction edge, counts O from ½O₂ and H from ½H₂ at rest, and has Kumagai and Oba's correction for a charge's images. A level (q/q′) is the Fermi level at which those charges tie. Levels are counted from the same method's conduction edge in the perfect cell, with its atoms at rest, so a negative one is in the gap and a positive one in the band. That edge is at Γ, from a 2×2×2 mesh. Electrons that spread over more than a quarter of the atoms are the band's, and give no value. Atoms' shares and charges, lengths and harmonic wavenumbers are r²SCAN's. A free energy adds the ideal gas and three modes for each atom that comes or goes, and no other change in the film's vibrations or edges. To see whether the glass itself had relaxed, each full shell's form was undone, with any missing O put back in the best of up to 25 holes. A form one hop away wasn't, and may include such a gain. It's the end of one of the lowest few hops, and others may end lower. In, Ga and Zn count as bonded to O within 2.65, 2.35 and 2.5 Å, and to H within 2.45, 2.2 and 2.25. A bond to O is broken or made if it passes that by 0.15 Å on both sides. Coordinates are in Å from the O, the vacant site, the H or the middle of two H.", "film's_making": "The film is modelled by 8 cubic, periodic and stoichiometric cells of 180 atoms, with no surface and no hydrogen of their own. A learned potential cooled each from a melt, at 10 K/ps from 1,900 to 700 K, at no pressure. r²SCAN relaxed the cells to zero pressure, though a cube keeps a shear stress of about 1 GPa, and aged them: it put a vacancy (neutral, and +2) or a proton at each O, or a hydride beside each metal atom, relaxed, undid that and relaxed again, and kept any form that was over 0.04 eV lower with no O–O or metal–metal bond. A wider search can still find lower ones. A sputtered or ALD film isn't made so, and its structure may differ.", "known_errors": "At 34 sites r²SCAN's search was repeated with twice the effort and another seed. Of their 60 forms, 49 kept their energy within 0.05 eV. Seven came out lower, by up to 0.4 eV (about 30% of r²SCAN's gap), and four higher, by up to 0.75. Forms in five compositions were relaxed again in cells eight times as large, in r²SCAN at the lower cutoff and with no new search. Some bare vacancies then gave their electrons to the band, and fell by 0.4 to 1.5 eV (30% of r²SCAN's gap or more), so the small cell can hold forms that a film wouldn't. They were all three neutral ones whose filled level lay within 0.3 eV of the conduction edge, three of 13 from there to 0.7, and seven of nine at +1 within 0.6, but none of 13 deeper forms. With electrons kept at the defect, 39 levels moved by 0.05 eV (root mean square; 4% of that gap), and 81 formation energies by 0.06, but 20 others, in which more than five atoms move over 0.5 Å, by 0.18 (15%). At the same structures, 16 r²SCAN levels differed in VASP by 0.04 eV, and 40 formation energies by 0.07 (root mean squares; 3 and 5% of the gap). From each method's conduction edge, 29 levels lay on average 0.57 eV higher in r²SCAN than in the RPA with G₀W₀'s edge, and 0.40 higher in HSE06 (19 and 14% of G₀W₀'s gap). DD-PBE0's and HISS's differed from the RPA's by 2 and 5% of it (root mean squares), though their gaps are 17% wider. Those tests were made before starts that rearrange the film were added at −1. With about twice the starts, that form's energy then stayed within 0.05 eV at 11 of 16 sites, fell at two, by up to 0.7 eV (about half of r²SCAN's gap), and rose at three, by up to 0.5. In cells eight times as large, 20 forms with two electrons trapped beside one H were relaxed again too. Five of the nine whose filled level lay over r²SCAN's conduction edge or within 0.3 eV of it gave them to the band, but none of 11 deeper ones. With their electrons kept, their levels moved by 0.05 eV (root mean square; 3% of r²SCAN's gap). ", "lab_check": "We found no measured thermodynamic level or formation energy of this defect in an amorphous film, so those and their trends with composition are unchecked. In crystalline ZnO, r²SCAN makes H on an O site a shallow donor, as is observed. Five of hydrogen's harmonic wavenumbers in crystalline ZnO and In₂O₃ were 5.3% from measured ones in r²SCAN (root mean square, with the stretches' anharmonicity taken out), which just misses our bar of 5%. This defect's two were 8% low and 5% high. HSE06's gap of amorphous InGaZnO₄ is 21% under measured ones, and DD-PBE0's and HISS's are 8 to 9% over.", "cell": {"atoms": "In36 Ga36 O108", "side_Å": 13.23, "film's_density_g/cm³": 6.02}, "site": "cell 6, site 76 (InGa2), an O that was chosen at random, apart from its cell's others", "that_O_in_the_perfect_film": {"its_metals_(and_how_many_O_each_has)": "Ga at 1.88 Å (5 O), Ga at 1.93 Å (5 O), In at 2.17 Å (5 O)", "Bader_charge_e": -1.31, "electron's_potential_energy_over_the_mean_at_O_eV": 0.34, "atoms_within_3.5_Å_xyz": "O 0.00 0.00 0.00; Ga -0.52 1.14 1.41; Ga 0.44 1.29 -1.36; In -1.20 -1.38 -1.15; O 0.04 2.50 0.04; O -0.47 0.00 -2.59; O -0.50 -2.66 0.36; O -0.31 -0.40 2.75; Ga 0.20 -2.05 2.02; O 3.19 0.22 0.07; O -2.31 1.21 1.93; O -3.13 -0.96 -0.46; O 1.92 1.20 -2.44; O 0.55 2.24 2.50; O -2.55 1.79 -1.49"}, "cell's_gap_eV": {"r²SCAN": 1.8, "HSE06": 2.84, "DD-PBE0": 3.78, "HISS": 3.79, "HSE06, relaxed": 2.9}, "calculated_static_permittivity_in_the_correction": 12.9, "charges": [{"charge": "+1", "starting_structures": "28", "hydrogen_is": "H on metal", "hydrogen": [{"nearest_O_Å": 2.453, "its_metals": "Ga at 1.65 Å (4 O), In at 2.12 Å (4 O)", "Bader_charge_e": -0.48}], "from_the_chosen_site_Å": 0.48, "film's_change": {"furthest_move": "Ga by 0.45 Å", "bonds_made": "1 In–O"}, "atoms_within_3.5_Å_xyz": "H 0.00 0.00 0.00; Ga -0.17 1.15 1.17; In -0.84 -1.31 -1.43; O 0.48 2.39 -0.26; O -0.07 -2.53 0.08; O 0.10 -0.35 2.51; O 0.06 0.19 -2.63; Ga 1.00 1.70 -1.86; Ga 0.61 -2.01 1.80; O -1.94 1.26 1.73; O -2.74 -0.89 -0.70; O -2.12 1.82 -1.72; O 0.88 2.30 2.22", "H's_wavenumbers_cm⁻¹": [1609, 933, 601], "formation_energy_eV": {"r²SCAN": 3.01, "HSE06": 3.08, "DD-PBE0": 3.51, "HISS": 3.71, "HSE06, relaxed": 3.13}, "of_which_the_images'_correction_in_r²SCAN_eV": 0.11, "to_add_for_a_free_energy_eV": {"for its O, against 0.2 bar of O₂": {"100 °C": -0.39}, "for its H, against 0.05 bar of H₂": {"100 °C": 0.31}, "note": "Those two gases can't be in equilibrium together. In H₂, water sets a far lower potential for O, which wasn't calculated."}}, {"charge": "0", "starting_structures": "11, of which 11 gave electrons to the conduction band", "no_form": "r²SCAN found none here, and the hybrids weren't tried."}, {"charge": "−1", "starting_structures": "114, of which 70 gave electrons to the conduction band and 2 trapped their charge elsewhere in the film", "hydrogen_is": "H on metal", "hydrogen": [{"nearest_O_Å": 2.466, "its_metals": "Ga at 1.77 Å (4 O), In at 1.89 Å (4 O)", "Bader_charge_e": -0.49}], "trapped_electrons": {"of_the_highest_filled_level": "In with 3 O has 42% (and gains 1.01 e)"}, "from_the_chosen_site_Å": 0.68, "film's_change": {"furthest_move": "O by 1.17 Å", "move_over_0.5_Å": "2 O and 1 Ga", "bonds_broken": "2 In–O", "bonds_made": "2 In–O"}, "atoms_within_3.5_Å_xyz": "H 0.00 0.00 0.00; Ga 0.19 1.18 1.31; In -0.56 -1.32 -1.23; O 0.96 -0.27 2.26; O 0.98 2.28 -0.14; O 0.38 0.12 -2.53; O 0.21 -2.63 0.24; O -1.42 2.01 1.07; Ga 1.33 1.64 -1.78; O -2.53 -0.97 -0.58; Ga 0.93 -2.07 1.92; O -2.00 1.83 -1.76; Ga -3.12 0.74 -0.80", "H's_wavenumbers_cm⁻¹": [1617, 870, 631], "trapped_electrons'_Kohn–Sham_level_eV": {"r²SCAN": -0.01, "HSE06": -0.47, "DD-PBE0": -1.27, "HISS": -0.86, "HSE06, relaxed": -0.62}, "formation_energy_eV": {"r²SCAN": 4.77, "HSE06": 4.46, "DD-PBE0": 4.11, "HISS": 4.49, "HSE06, relaxed": 4.41}, "of_which_the_images'_correction_in_r²SCAN_eV": 0.08, "to_add_for_a_free_energy_eV": {"for its O, against 0.2 bar of O₂": {"100 °C": -0.39}, "for its H, against 0.05 bar of H₂": {"100 °C": 0.31}, "note": "Those two gases can't be in equilibrium together. In H₂, water sets a far lower potential for O, which wasn't calculated."}}], "level_(+1/−1)_from_the_conduction_edge_eV": {"r²SCAN": 0.88, "HSE06": 0.69, "DD-PBE0": 0.3, "HISS": 0.39, "HSE06, relaxed": 0.64}, "stable_charge_at_the_conduction_edge,_before_any_hop": {"r²SCAN": "+1", "HSE06": "+1", "DD-PBE0": "+1", "HISS": "+1", "HSE06, relaxed": "+1"}, "those_methods_agree_on_it": true, "formation_energy_of_this_site's_vacancy_with_no_H,_before_any_settling_elsewhere,_by_charge_eV": {"+2": {"r²SCAN": 2.88, "HSE06": 3.11, "DD-PBE0": 3.95, "HISS": 4.17, "HSE06, relaxed": 3.18}, "0": {"r²SCAN": 4.02, "HSE06": 3.83, "DD-PBE0": 3.89, "HISS": 4.27, "HSE06, relaxed": 3.82}}, "energy_of_filling_it_from_H₂,_for_each_H,_with_electrons_at_the_conduction_edge_eV": {"from charge 0 to +1": {"r²SCAN": -1.01, "HSE06": -0.75, "DD-PBE0": -0.38, "HISS": -0.55, "HSE06, relaxed": -0.69}, "from charge +2 to +1": {"r²SCAN": 0.12, "HSE06": -0.03, "DD-PBE0": -0.44, "HISS": -0.46, "HSE06, relaxed": -0.05}}, "repeats": [{"method": "r²SCAN in VASP 6.6.1, with its usual PAW potentials (In_d, Ga_d, Zn, O and H), at 600 eV and at the same k-point and structures. Where a filled level lies within 0.5 eV of the conduction edge, the lower of a singlet and a triplet is taken. A charged cell's PBEsol start warns of BRMIX, as it begins from neutral atoms. The gases, the alignment, the gap and the edge are VASP's own, the last two from a run at Γ alone.", "cell's_gap_eV": 1.78, "formation_energy_by_charge_eV": {"+1": 3.07, "−1": 4.85}, "level_(+1/−1)_from_the_conduction_edge_eV": 0.89}, {"method": "Exact exchange with RPA correlation in our DFT code, on r²SCAN's orbitals, with a screening cutoff of 200 eV and at the same k-point and structures. The program warns of so coarse a mesh, but in one InGaZnO₄ cell a 2×2×2 one moved a level and two barriers by under 0.01 eV (about 1% of a barrier). The gap and the edge are G₀W₀'s, on r²SCAN, with a 2×2×2 mesh and a screening cutoff of 100 eV, and the images' correction is r²SCAN's.", "cell's_gap_eV": 3.29, "level_(+1/−1)_from_the_conduction_edge_eV": 0.29}], "notes": ["At charge −1, in r²SCAN, the highest filled level lies over the conduction edge or within 0.3 eV of it, so in a larger cell the band may take its electrons."], "note_on_the_runs": "A run of rough relaxations has up to four, with the time of all and the steps of the longest.", "run_times": ["rough r²SCAN relaxations of a search, in our DFT code, 14 runs (180 atoms): 53 to 450 s each on 8 vCPUs (AMD EPYC, Intel Xeon).", "relaxations with a learned potential, and not DFT, 2 runs (180 atoms): 5 to 7 s each on one shared H100.", "rough r²SCAN relaxations of a search, in our DFT code, 45 runs (180 atoms): 144 to 3,155 s each on 4 vCPUs (AMD EPYC, AMD EPYC 9755, Intel Xeon).", "r²SCAN relaxation and single point, in our DFT code, 4 runs (180 atoms): 173 to 953 s each on 8 vCPUs (AMD EPYC, Intel Xeon).", "single points in HSE06, DD-PBE0, HISS, with the search for lower states, in our DFT code (180 atoms): 1,068 s on 16 vCPUs (AMD EPYC).", "HSE06 relaxation and single point, in our DFT code (180 atoms): 595 s on 16 vCPUs (AMD EPYC).", "single points in HSE06, DD-PBE0, HISS, with the search for lower states, in our DFT code, 2 runs (180 atoms): 46 to 57 s each on one H200.", "HSE06 relaxation and single point, in our DFT code, 2 runs (180 atoms): 22 to 28 s each on one H200.", "r²SCAN force constants by finite differences, in our DFT code, 3 runs (180 atoms): 282 to 412 s each on 8 vCPUs (AMD EPYC, Intel Xeon).", "single points in HSE06, DD-PBE0, HISS, with the search for lower states, in our DFT code (180 atoms): 42 s on one H100.", "HSE06 relaxation and single point, in our DFT code (180 atoms): 26 s on one H100.", "the molecule O₂ in each method, in our DFT code (2 atoms): 256 s on 8 vCPUs (AMD EPYC).", "the molecule H₂ in each method, in our DFT code (2 atoms): 149 s on 8 vCPUs (AMD EPYC).", "single point with r²SCAN, then GW, in our DFT code (180 atoms): 38 s on one H200.", "single point with r²SCAN, then the RPA, in our DFT code (180 atoms): 97 s on one H200.", "single point with r²SCAN, then the RPA, in our DFT code (180 atoms): 331 s on one H100.", "single points in r²SCAN, HSE06, DD-PBE0, HISS, with the search for lower states, in our DFT code (180 atoms): 139 s on one H200.", "single points in HSE06, with the search for lower states, in our DFT code (180 atoms): 39 s on one H200."]}